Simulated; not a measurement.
{"formula": "CrSn2F6", "space_group": "P-1", "property": "magnetic ground state among collinear orders", "method": {"name": "r²SCAN+U+rVV10 (U = 1 eV on Cr)", "program": "dft", "known_error": "On oxides and halides with a U in our tests, it told rightly whether a magnet has a net moment or is an antiferromagnet in 158 of 184, missed measured ordered moments by 0.3 μB on average, and gave an order to 10 of 11 that really have none. Its competing phases and elements may have used one too. Put on one zero, their energies agreed within 0.13 meV per atom in nine of ten, but about one magnetic run in fifty ended in another state."}, "notes": ["The moments are spins alone, and a site's is that within a sphere whose radius is about 0.4 of its atom's shortest bond.", "The values with spin–orbit coupling rest on a further run, with no atom moved and the spins started along c. All the others leave it out.", "In our tests on five chlorides and bromides, the gap in r²SCAN with a U was up to 1.5 eV too narrow. We have tested no fluoride, whose gap may be several eV too narrow."], "caution": "Some of these results are doubtful; see the notes after them.", "structure": {"cell": {"a": 4.71, "b": 5.232, "c": 6.031, "alpha": 70.01, "beta": 84.27, "gamma": 91.94}, "sites": [["Cr", "1a", 0, 0, 0], ["Sn", "2i", 0.334, 0.3601, 0.3089], ["F", "2i", -0.0705, 0.3056, 0.7147], ["F", "2i", -0.0539, 0.2236, 0.2103], ["F", "2i", 0.5567, 0.721, 0.0278]], "relaxed_in": "r²SCAN+U+rVV10 (U = 1 eV on Cr)", "starting_structure": "a calculated one from the Alexandria database"}, "values": {"magnetic_order": "antiferromagnetic", "kind_of_order_is_decided_in_this_method": false, "net_moment_μB_per_formula_unit": 0.0, "site_moments_μB": {"Cr": [3.1, -3.1]}, "with_spin_orbit": {"sizes_of_spin_moments_μB": {"Cr": 3.09}}, "without_it_on_the_same_k_points": {"sizes_of_spin_moments_μB": {"Cr": 3.09}}, "list_of_orders": [{"order": "the ground state's order (spins opposed in all of the Cr–Cr pairs at 4.71 Å, none at 5.23 Å and none at 6.03 Å)", "energy_meV_per_magnetic_atom": -0.4}, {"order": "spins opposed in all of the Cr–Cr pairs at 4.71 Å, all at 5.23 Å and all at 6.03 Å", "energy_meV_per_magnetic_atom": -0.3}, {"order": "spins opposed in none of the Cr–Cr pairs at 4.71 Å, all at 5.23 Å and all at 6.03 Å", "energy_meV_per_magnetic_atom": -0.1}, {"order": "spins opposed in all of the Cr–Cr pairs at 4.71 Å, none at 5.23 Å and all at 6.03 Å", "energy_meV_per_magnetic_atom": -0.1}, {"order": "parallel spins", "energy_meV_per_magnetic_atom": 0}]}, "ground_state": {"method": "r²SCAN+U+rVV10", "program": "dft", "energy_above_hull_meV_per_atom": 73}, "notes_on_the_results": {"notes": ["By their coarse meshes of k-points, the list's energies can be several meV off.", "The lowest orders that were compared lie within 1 meV per magnetic atom of each other, so in this method the crystal would order only below about 10 K, if at all, unless other pairs of spins couple more strongly.", "The crystal's relaxation moved far from the starting structure.", "The magnetic order is undecided, since the lowest states are too close to rank with confidence. One of them has a net moment of 4.0 μB per formula unit, and the values are for another. Spins are opposed in all of the Cr–Cr pairs at 4.71 Å and in none at 5.23 Å. The spins form alternating (100) layers, 4.7 Å apart.", "This is the lowest state found from 12 collinear starts. The list's distances and energies, per Cr, are from rougher runs with fewer k-points, on the structure relaxed from parallel spins. With the full k-points, and relaxed only where that promised a gain, this state lies 0.4 meV per Cr below parallel spins. Relaxing this order promised next to no gain, so its structure is the one to which the parallel start relaxed. The gap depends on the order: in r²SCAN+U+rVV10 and on the same k-points, another state, with a net moment of 4.0 μB per formula unit, has a gap that is 0.10 eV narrower. The list leaves out further states, from 0.0 up.", "The electrons with a U may settle in several states, and this is the lowest that a search found in this cell."]}}